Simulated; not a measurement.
{"step": "Ta((CH3)3CN)(HN(CH3)2)(NH2)* → Ta((CH3)3CN)(NH2)* + HN(CH3)2*", "face": "ε-TaN(10-11)", "about": "Part of a network of reactions for the thermal atomic layer deposition of TaN on itself. The slab was cut from the crystal at rev-vdW-DF2's lattice (a = 5.210, c = 2.913 Å), and is 9.2 Å thick, with its lowest 58% of atoms held and N outermost. In rev-vdW-DF2 it had the lowest surface energy of 12 endings with the film's own formula, of 4 low-index faces that aren't polar, each in its smallest cell. In rev-vdW-DF2's tests of this slab with Cl, CO and an adatom, a finer k-mesh than the energies' moved an energy of adsorption by up to 0.02 eV (0.7%), a wider cell (where the site was the same) by 0.006 eV (0.3%), and more held layers by 0.03 eV (1.1%), where the percentages are of those energies' mean size. Vibrations are taken on a rigid slab, so by the reduced mass the stretch of a bond to one of its N, other than H's, can be a quarter or more too low. The film is taken to be this form of the crystal, though it may grow in another, or be amorphous.", "method": "Plane-wave PAW DFT in our DFT code. rev-vdW-DF2 made the structures and vibrations, from starts that learned potentials proposed, and r²SCAN+rVV10, optB88-vdW and RPBE are single points on those structures. optB88-vdW is close kin to rev-vdW-DF2, so their agreement shows little, and RPBE has no dispersion, so it binds large fragments too weakly. A star marks what is adsorbed. Each fragment is alone in its cell on a clean face, where a film that grows is crowded and rough. Energies are electronic, with no zero-point energy unless they say so. The slab is Ta84N84, with its lowest 98 atoms held, in a cell of 1.96 nm² by 27.5 Å, with a dipole correction. Its k-mesh is 2×2 shifted for structures and 2×2 shifted for energies, which are extrapolated from a Gaussian smearing of 0.2 eV. Each energy had a search for lower electronic states. rev-vdW-DF2's also tested for a magnet, and the other methods have spin only where it found one. Wavenumbers are with the slab held still, so by the reduced mass the stretch of a bond to one of its atoms is too low, by up to about half where that atom is much the lighter. Reactants and products are each at their lowest found, and apart, from runs that aren't among those timed here. Atoms count as bonded within 1.22 times the sum of their covalent radii plus 0.1 Å, and hollows of different stacking aren't told apart.", "search": "The learned potential PET-MAD began 18 scans and 40 guesses with the bonds half made, and refined the lowest, which it also tried at 24 other places. Another learned potential climbed from 32 copies of the lowest tops. DFT tried 4 of the lowest paths, and a lower one may exist. Moves between sites and conformers are taken to be faster than the step. One calculator jumped between all these structures, which is the likely cause of any warning on its trajectory's energy.", "known_errors": ["Against 15 barriers of small molecules on Ru, Rh, Ir and NiAl, derived from measurements (three are those of functionals that match molecular beams, one of them RPBE), the mean absolute error was 0.41 eV (46% of the mean size) in rev-vdW-DF2, 0.50 (55%) in r²SCAN+rVV10, 0.35 (39%) in optB88-vdW and 0.16 (18%) in RPBE. On average rev-vdW-DF2 put the 7 from the gas 0.56 eV (77%) too low, the 5 splittings on the surface 0.29 eV (31%) too low and the 3 recombinations 0.28 eV (22%) too high. In rev-vdW-DF2, 29 differences between them of over 0.2 eV (0.87 on average) were 58% off, and 86% had the right sign. So rev-vdW-DF2 missed our pass mark (0.2 eV and 25%, with differences under 50% off and 85% right in sign). RPBE met it. Trends between faces are barely tested. No measured case had a halogen, a precursor or a large ligand, or was on Mo or a silicide.", "In all 26 whole reactions that were checked against tabulated enthalpies (of metal halides, carbonyls and RuO₄), all four methods put the way from the gaseous precursor to the film too far uphill, by a mean 1.6 to 1.9 eV a molecule (47% to 57% of the mean size). Their spread doesn't show this error, and how it's shared among the steps is unknown.", "A random 162 steps were searched again on PET-MAD alone, about three times as hard and from another seed. In rev-vdW-DF2 its top was over 0.1 eV lower (about 14% of a typical barrier) in 24, and that much higher in 11. Only 10 of the lower ones were converged saddles that lead to the products, and those were at most 0.5 eV lower.", "As a test of the program alone, VASP made r²SCAN+rVV10 single points on the same structures for 1099 steps of smaller fragments without spin. Its barriers differed from our DFT code's by a mean 0.004 eV (0.6% of their mean size), and by at most 0.03."], "outcome": "The top is a saddle that was converged on DFT's forces, with a negative curvature along its mode. DFT relaxations from its two sides gave the structures before and after it. Those could stop at 0.05 eV/Å, so either may be a shelf and no true minimum. The saddle's mode hardly changes the reacting Ta–N distance, so it's mainly another motion, such as a turn, a slide or an approach to the slab.", "top_above_the_reactants_eV": {"r²SCAN+rVV10": 1.48, "optB88-vdW": 1.45, "RPBE": 1.2}, "reaction_energy_eV": {"rev-vdW-DF2": -0.43, "r²SCAN+rVV10": -0.43, "optB88-vdW": -0.45, "RPBE": -0.63, "range": "0.20 eV, 41% of their mean size (0.02 eV without RPBE)", "signs": "agree"}, "rates": {"about": "By transition-state theory, at kT/h over the highest in free energy of the top and the two sides, with no tunnelling, diffusion or count of equivalent paths. Where two fragments meet, a constant is per site, and is to be multiplied by both coverages. The adsorbate's atoms vibrate harmonically on a rigid slab, with imaginary modes and those under 50 cm⁻¹ raised to that, which understates the entropy of what is loosely bound.", "°C": [200, 300, 400], "forward": {"rev-vdW-DF2_zero_point_change_to_the_top_eV": -0.07, "rev-vdW-DF2_prefactor_over_the_top_at_300_°C_per_s": "7.5e+13", "log10_rate_constant_per_s": {"rev-vdW-DF2": [-0.1, 2.4, 4.2], "r²SCAN+rVV10": [-1.1, 1.6, 3.4], "optB88-vdW": [-0.9, 1.8, 3.6], "RPBE": [1.8, 4.0, 5.5], "range": [2.9, 2.4, 2.1], "range_without_RPBE": [1.0, 0.8, 0.8]}}, "backward": {"rev-vdW-DF2_zero_point_change_to_the_top_eV": -0.08, "rev-vdW-DF2_prefactor_over_the_top_at_300_°C_per_s": "1.5e+13", "log10_rate_constant_per_s": {"rev-vdW-DF2": [-5.2, -2.0, 0.3], "r²SCAN+rVV10": [-6.3, -2.9, -0.4], "optB88-vdW": [-6.3, -2.9, -0.4], "RPBE": [-5.6, -2.2, 0.1], "range": [1.1, 0.9, 0.7], "range_without_RPBE": [1.1, 0.9, 0.7]}}}, "in_rev-vdW-DF2": {"apart": {"Ta((CH3)3CN)(HN(CH3)2)(NH2)*": "Ta to 1 N and 4 Ta; N to 1 Ta (×2)", "Ta((CH3)3CN)(NH2)*": "Ta to 1 N and 4 Ta; N to 1 Ta (×2)", "HN(CH3)2*": "N to 1 Ta"}, "along_the_path": {"before": {"eV_against_the_top_on_the_structures_mesh": -0.79, "parting_Ta1–N20_Å": 2.4, "bonded": "Ta to 2 N and 4 Ta; N to 1 Ta (×2)"}, "top": {"eV_against_the_top_on_the_structures_mesh": 0.0, "parting_Ta1–N20_Å": 4.25, "bonded": "Ta to 2 N and 4 Ta; N to 1 Ta (×2); C to 1 Ta"}, "after": {"eV_against_the_top_on_the_structures_mesh": -1.24, "parting_Ta1–N20_Å": 4.19, "bonded": "Ta to 2 N and 4 Ta; N to 1 Ta (×3)"}}, "at_the_top": {"bonds_to_the_slab_Å": {"Ta1–N(s)": [2.0, 2.05], "Ta1–Ta(s)": [2.75, 3.01, 3.16, 3.27], "N15–Ta(s)": [2.05], "C16–Ta(s)": [2.78], "N26–Ta(s)": [2.43]}, "own_bonds_Å": {"C2–C6": 1.53, "C6–C7": 1.53, "C6–C11": 1.54, "Ta1–N15": 2.0, "C6–N15": 1.48, "C16–N20": 1.45, "N20–C22": 1.46, "Ta1–N26": 2.11}, "bader_charge_e": 0.38, "bader_charges_e": {"Ta1": 1.96, "C2": 0.03, "C6": 0.36, "C7": 0.01, "C11": -0.05, "N15": -1.32, "C16": 0.26, "N20": -0.97, "C22": 0.33, "N26": -1.3}, "work_function_eV": {"clean": 4.27, "with_it": 3.22}, "d_band_centre_of_the_bonded_atoms_when_clean_eV": 0.92, "largest_move_of_a_slab_atom_Å": 0.19, "wavenumbers_cm-1": "74i 38 44 58 59 69 80 94 106 139 152 157 177 187 211 229 250 256 271 275 284 300 346 384 386 472 495 512 585 626 631 684 711 761 887 898 914 926 940 989 999 1004 1045 1122 1134 1157 1195 1200 1216 1325 1341 1343 1368 1410 1415 1416 1424 1427 1434 1438 1445 1451 1457 1460 1474 1494 2741 2840 2854 2863 2868 2906 2919 2938 2959 2980 2992 3004 3016 3020 3029 3359 3396 3448", "structure_Å": "Ta1 0.00 0.00 0.96; C2 2.62 1.88 3.25; H3 1.67 2.44 3.30; H4 3.03 1.79 4.27; H5 3.32 2.46 2.64; C6 2.41 0.50 2.63; C7 3.73 -0.28 2.59; H8 3.58 -1.27 2.12; H9 4.11 -0.43 3.62; H10 4.48 0.27 2.01; C11 1.37 -0.31 3.45; H12 1.71 -0.50 4.48; H13 1.21 -1.31 2.99; H14 0.41 0.23 3.54; N15 1.87 0.66 1.26; C16 -0.35 -4.51 2.14; H17 0.03 -5.32 2.80; H18 0.55 -3.94 1.82; H19 -0.80 -5.08 1.28; N20 -1.36 -3.64 2.70; H21 -0.97 -3.11 3.49; C22 -2.56 -4.36 3.12; H23 -3.28 -3.65 3.54; H24 -2.36 -5.16 3.85; H25 -3.02 -4.82 2.23; N26 -1.15 1.64 1.62; H27 -0.69 2.42 2.08; H28 -2.14 1.63 1.89; Ta(s) -1.14 -1.07 -1.30; Ta(s) -1.53 2.19 -0.72; Ta(s) 2.16 -1.64 -0.86; N(s) 0.00 0.78 -0.88; Ta(s) 1.96 1.78 -0.45; N(s) 0.33 -1.86 0.16; Ta(s) -0.17 -3.77 -0.53"}}, "notes": ["Whatever has over nine atoms other than H is in a wider cell than the rest. Each energy is taken against its own cell's clean slab."], "run_times": ["a search for a fragment's poses with the learned potential PET-MAD (196 atoms): 2,730 s on 16 vCPUs (Intel Xeon).", "a search for a step's saddles with the learned potential PET-MAD (196 atoms): 3,604 s on 16 vCPUs (Intel Xeon).", "rev-vdW-DF2 search for a saddle and its ends in our DFT code, with the learned potential PET-MAD choosing the steps, 2 runs (196 atoms): 4,250 to 15,905 s each on 16 vCPUs (AMD EPYC, Intel Xeon).", "rev-vdW-DF2 relaxation of a slab in our DFT code (168 atoms): 202 s on 16 vCPUs (Intel Xeon).", "a run of our DFT code that needed more memory, 2 runs (168 to 196 atoms): 312 to 1,223 s each on 16 vCPUs (AMD EPYC, Intel Xeon).", "rev-vdW-DF2 single point on a slab in our DFT code, with a search for lower electronic states, 2 runs (168 to 196 atoms): 890 to 1,161 s each on 32 vCPUs (AMD EPYC, Intel Xeon).", "r²SCAN+rVV10 single point on a slab in our DFT code, with a search for lower electronic states, 2 runs (168 to 196 atoms): 614 to 1,000 s each on 16 vCPUs (AMD EPYC, Intel Xeon).", "optB88-vdW single point on a slab in our DFT code, with a search for lower electronic states, 2 runs (168 to 196 atoms): 429 to 496 s each on 16 vCPUs (Intel Xeon).", "RPBE single point on a slab in our DFT code, with a search for lower electronic states, 2 runs (168 to 196 atoms): 431 to 839 s each on 16 vCPUs (Intel Xeon).", "rev-vdW-DF2 single point on a slab in our DFT code, with a search for lower electronic states (168 atoms): 192 s on 16 vCPUs (AMD EPYC).", "searches for saddles and their ends with a learned potential, and not DFT (196 atoms): 40 s on one shared H100.", "rev-vdW-DF2 force constants of an adsorbate by finite differences in our DFT code, 5 runs (196 atoms): 2,554 to 5,738 s each on 16 vCPUs (AMD EPYC, Intel Xeon)."]}